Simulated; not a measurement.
{"formula": "Ni3Pt", "space_group": "C2/m", "property": "electric field gradients and quadrupole couplings", "method": {"name": "r²SCAN", "program": "our DFT code", "known_error": "These runs use our DFT code's usual PAW data, as the ground state did."}, "notes": ["The gradients are for atoms at rest. Vzz is the tensor's principal value of largest size. A coupling is the size of eQVzz/h, for the isotope's tabulated quadrupole moment Q (Stone, IAEA, INDC(NDS)-0833, 2021). A site's number counts its element's sites in the structure's order.", "Spin–orbit coupling is left out, which can move the gradients at and beside Pt. In our tests it moved some heavy elements' by next to nothing, and Bi's in Bi₂Se₃ by over half.", "We haven't compared a gradient at Pt with measurement, so the known error doesn't cover it.", "The gradients are those of the magnetic state, whose order, uneven filling of the orbitals or slight distortion can give a site a gradient or an asymmetry that the structure's symmetry forbids. Where it makes a site's atoms differ, the largest is given. An NQR line leaves out the hyperfine field of that order, which would split it.", "The remaining notes are on the crystal's structure and ground state.", "r²SCAN can give a metal moments that are too large, or that the real one lacks, and can choose the wrong order."], "caution": "Some of these results are doubtful; see the notes after them.", "structure": {"cell": {"a": 8.464, "b": 2.628, "c": 4.399, "beta": 100.93}, "sites": [["Ni", "2a", 0, 0, 0], ["Ni", "4i", 0.2524, 0, 0.7619], ["Pt", "2d", 0, 0.5, 0.5]], "relaxed_in": "r²SCAN", "starting_structure": "a calculated one from the Alexandria database"}, "values": {"sites": {"Ni1": {"Vzz_1e21_V_per_m2": 1.6, "asymmetry": 0.68, "isotope": "61Ni", "quadrupole_coupling_size_MHz": 6.25, "highest_NQR_line_MHz": 3.36}, "Ni2": {"Vzz_1e21_V_per_m2": -2.32, "asymmetry": 0.37, "isotope": "61Ni", "quadrupole_coupling_size_MHz": 9.09, "highest_NQR_line_MHz": 4.65}, "Pt": {"Vzz_1e21_V_per_m2": -6.56, "asymmetry": 0.39, "Vzz_axis": "along b (towards a neighbouring Pt)"}}}, "ground_state": {"method": "r²SCAN", "program": "our DFT code", "energy_above_hull_meV_per_atom": 24, "magnetic_order": "ferromagnetic"}, "notes_on_the_results": {"notes": ["By Löwdin's projections in our DFT code, Pt's d orbitals hold 9.04 electrons, and dxy + dx²−y² − (dxz + dyz)/2 − dz² is +0.05, with z along the axis of Vzz. These counts move charge from anions to cations, so they compare only between sites with like neighbours, and to about 0.03 electron. A positive imbalance makes Vzz more positive, but uneven p orbitals, which aren't counted, often outweigh it.", "The gradient at Pt is what is left of large parts that cancel.", "The gradient at Ni1 and Ni2 is less sure than the known error says. In our repeats of gradients over 0.3 × 10²¹ V/m² that passed our other checks, our DFT code's and VASP's sizes differed by over a quarter at 17 of 48 sites of Ni, against 4% of the sites of most other elements.", "At Ni1 and Ni2, a coarser mesh of k-points may change the gradient by up to a quarter, or by 0.04 × 10²¹ V/m² where it is small.", "The remaining notes are on the crystal's structure and ground state.", "The crystal lies 24 meV per atom above another structure of this formula, one from the Materials Project in space group Pm-3m."]}, "run_times": {"this_property": ["Our DFT code, r²SCAN single point with electric field gradients (4 atoms, 21,296 k-points, spin-polarised): 2.9 min on 16 vCPUs (Intel Xeon).", "Our DFT code, r²SCAN single point with electric field gradients on a coarser k-mesh as a check (4 atoms, 8,192 k-points, spin-polarised): 82 s on 16 vCPUs (Intel Xeon).", "Our DFT code, r²SCAN single point (4 atoms, 5,184 k-points, spin-polarised): 53 s on 16 vCPUs (AMD EPYC).", "Together these used 82 vCPU-minutes."]}}